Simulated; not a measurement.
{"formula": "InSb3Se6", "space_group": "P2_1/m", "property": "dielectric response", "method": {"name": "r²SCAN perturbation theory for the field, and r²SCAN+rVV10 finite displacements for the vibrations, at 0 K", "program": "dft", "known_error": "In our tests against measurements, in r²SCAN, electronic permittivities of main-group and closed-shell compounds were typically 4% too high (65 crystals), and static ones from 20 to 40 were 16% off (20, mostly measured at room temperature)."}, "notes": ["In our tests on crystals that have gaps under 1.5 eV and no Pb or Bi, the electronic permittivity was up to 40% off.", "The indices and the reflectance, at normal incidence, hold well below the gap and above the vibrations, and the polarisability is by Clausius and Mossotti's relation. A single permittivity is a mean over directions, and the single index and the reflectance follow from the mean electronic permittivity. The principal indices are listed lowest first, and the birefringence is their spread.", "Tensors have x along a and y in the plane of a and b, and a Born tensor is that of the atom at its site's listed position, with a row for each direction of the field. An element's sites are numbered in the structure's order.", "The listed frequencies are harmonic, at Γ and transverse, with each degenerate set given once. Stability away from Γ wasn't calculated.", "The values leave out spin–orbit coupling."], "caution": "Some of these results are doubtful; see the notes after them.", "values": {"static_permittivity": 35.1, "electronic_permittivity": 12.7, "ionic_permittivity": 22.5, "refractive_index": 3.56, "principal_refractive_indices": [3.192, 3.614, 3.838], "birefringence": 0.646, "reflectance_below_the_gap": 0.315, "electronic_polarisability_Å3_per_formula_unit": 52.3, "static_permittivity_tensor": [[20.7, 0, 5.1], [0, 62.1, 0], [5.1, 0, 22.5]], "electronic_permittivity_tensor": [[10.7, 0, 1.1], [0, 14.7, 0], [1.1, 0, 12.6]], "born_charges_e": [{"site": "In", "mean": 3.96, "tensor": [[4.82, 0, -0.32], [0, 4.44, 0], [0.08, 0, 2.61]]}, {"site": "Sb1", "mean": 4.09, "tensor": [[2.93, 0, 1.8], [0, 6.26, 0], [1.33, 0, 3.08]]}, {"site": "Sb2", "mean": 3.94, "tensor": [[2.22, 0, 0.68], [0, 5.93, 0], [-0.2, 0, 3.67]]}, {"site": "Sb3", "mean": 3.07, "tensor": [[3.07, 0, 0.27], [0, 3.66, 0], [0.74, 0, 2.48]]}, {"site": "Se1", "mean": -3.02, "tensor": [[-2.56, 0, 0.24], [0, -3.17, 0], [-0.11, 0, -3.33]]}, {"site": "Se2", "mean": -2.04, "tensor": [[-1.74, 0, 0.48], [0, -3.22, 0], [0.41, 0, -1.17]]}, {"site": "Se3", "mean": -2.27, "tensor": [[-1.77, 0, -0.35], [0, -4.19, 0], [-0.45, 0, -0.86]]}, {"site": "Se4", "mean": -2.11, "tensor": [[-1.44, 0, -0.65], [0, -3.19, 0], [-1.02, 0, -1.71]]}, {"site": "Se5", "mean": -2.82, "tensor": [[-2.67, 0, -0.85], [0, -3.36, 0], [-0.02, 0, -2.43]]}, {"site": "Se6", "mean": -2.79, "tensor": [[-2.86, 0, -1.29], [0, -3.17, 0], [-0.76, 0, -2.34]]}], "infrared_active_frequencies_cm-1": [21, 26, 31, 35, 40, 60, 62, 76, 79, 87, 98, 100, 115, 123, 128, 136, 146, 156, 158, 159, 162, 177, 197, 202, 213, 219, 227], "permittivity_that_each_adds": [1.12, 1.72, 0.04, 0.37, 2.52, 0.72, 0.58, 6.63, 0.3, 2.04, 0.48, 0.55, 0.47, 0.37, 0.59, 1.31, 0.27, 0.41, 0.35, 0.32, 0.77, 0.01, 0.17, 0.23, 0.09, 0.0, 0.03], "other_optical_frequencies_cm-1": [31, 44, 50, 50, 54, 55, 60, 66, 67, 68, 90, 102, 104, 115, 117, 121, 135, 143, 145, 154, 161, 163, 167, 168, 189, 195, 201, 204, 216, 224], "highest_polar_longitudinal_frequency_cm-1": 229}, "structure": {"cell": {"a": 9.44, "b": 3.988, "c": 14.643, "beta": 89.5}, "sites": [["In", "2e", 0.1462, 0.25, 0.4466], ["Sb", "2e", 0.3278, 0.25, 0.9621], ["Sb", "2e", 0.5105, 0.25, 0.6373], ["Sb", "2e", 0.9738, 0.25, 0.2013], ["Se", "2e", 0.0237, 0.25, 0.6136], ["Se", "2e", -0.038, 0.25, -0.0893], ["Se", "2e", 0.3213, 0.25, 0.2976], ["Se", "2e", 0.5911, 0.25, 0.9097], ["Se", "2e", 0.6615, 0.25, 0.4854], ["Se", "2e", 0.6984, 0.25, 0.1831]], "relaxed_in": "r²SCAN+rVV10", "starting_structure": "a calculated one from the Alexandria database"}, "ground_state": {"method": "r²SCAN+rVV10", "program": "dft", "energy_above_hull_meV_per_atom": 12, "magnetic_order": "none"}, "notes_on_the_results": {"notes": ["The least direct gap is only 0.38 eV in r²SCAN+rVV10, whose gaps are usually too narrow, so the electronic permittivity and the figures that grow with it may be too large. In our tests r²SCAN's ε∞ was 7% above measurement in GaAs, but 29% in Cu₂O, whose band edge has d states.", "Of the 22.5 that the ions add to the mean permittivity, 6.63 comes from the vibration at 76 cm⁻¹ (kinetic energy 69% Se and 30% Sb), 2.52 from that at 40 cm⁻¹ (68% Sb and 32% Se) and 2.04 from that at 87 cm⁻¹ (72% Se and 24% Sb). The lowest vibration that adds 0.1 or more is at 21 cm⁻¹ (50% Se, 37% Sb and 13% In), and adds 1.12. The polar vibrations' mean frequency, weighted by what each adds and taken over inverse squares, is 50 cm⁻¹.", "The lowest optical vibration's kinetic energy is 50% Se, 37% Sb and 13% In, and the highest one's 58% Se and 41% Sb.", "The structure's symmetry forbids piezoelectricity.", "The remaining notes are on the crystal's structure and ground state.", "The crystal's relaxation moved far from the starting structure.", "The ground state's band edges weren't searched for again with spin–orbit coupling, so its gap with that may be too wide.", "In r²SCAN+rVV10, a gap as narrow as this crystal's is often half the real one, or less."]}, "run_times": {"this_property": ["r²SCAN+rVV10 finite-difference Γ-point phonons with their ground state, 2 runs (20 atoms): 16 min (72 k-points) and 30 min (264 k-points) on 16 vCPUs.", "r²SCAN DFPT permittivity and Born charges with their ground state (20 atoms, 72 k-points, 120-point k-mesh for the density and further k-points of its own for the field's response): 3.7 min on 16 vCPUs (AMD EPYC).", "Together these used 13 vCPU-hours."]}}